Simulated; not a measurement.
{"formula": "BaCeCrN4", "space_group": "P2_1/m", "property": "refractive index and optical absorption", "method": {"name": "r²SCAN by independent particles, moved to HSE06's gap, without excitons, local fields, phonons or spin–orbit coupling", "program": "dft", "known_error": "In our tests on 54 crystals with direct gaps over 1.2 eV, it missed the refractive index measured below the gap by 3% on average, while Abbe numbers were about a quarter too high, and absorption near the edge was often only half the measured."}, "notes": ["r²SCAN misplaces the f levels of Ce, so the transitions from or to them are unreliable.", "The onsets share the error of HSE06's gap. In our three tests on gaps that end in an empty f level, HSE06 without spin–orbit coupling lay 0 to 1.1 eV above the measured optical gap.", "Coordinates of k are in the reciprocal axes of the conventional cell.", "The remaining notes are on the crystal's structure and ground state.", "The gap in r²SCAN is typically 20 to 30% too narrow, by our tests."], "caution": "Some of these results are doubtful; see the notes after them.", "values": {"refractive_index_at_long_wavelengths": 2.69, "electronic_permittivity": 7.26, "refractive_index_at_589_nm": 3.14, "refractive_index_at_589_nm_by_polarisation": {"nearly perpendicular to the ab plane": 2.77, "along b": 3.22, "at 5° from a": 3.4}, "birefringence_at_long_wavelengths": 0.342, "birefringence_at_589_nm": 0.623, "abbe_number": null, "onset_of_direct_absorption_at_1_per_μm_eV": 2.37, "onset_above_band_gap_eV": 0.06, "onset_of_direct_absorption_at_10_per_μm_eV": 2.45, "direct_absorption_at_589_nm_per_μm": 0, "efficiency_of_an_ideal_solar_cell_0.5_μm_thick_by_direct_absorption_percent": 14.5}, "structure": {"cell": {"a": 5.817, "b": 5.62, "c": 7.403, "beta": 107.29}, "sites": [["Ba", "2e", 0.2165, 0.25, 0.426], ["Ce", "2e", 0.2729, 0.25, 0.9479], ["Cr", "2e", 0.7318, 0.25, 0.828], ["N", "2e", 0.9212, 0.25, 0.0505], ["N", "2e", 0.9217, 0.25, 0.6867], ["N", "4f", 0.4589, 0.5091, 0.1999]], "relaxed_in": "r²SCAN", "starting_structure": "a calculated one from the Alexandria database"}, "ground_state": {"method": "r²SCAN", "program": "dft", "energy_above_hull_meV_per_atom": 8, "magnetic_order": "none"}, "notes_on_the_results": {"notes": ["Every transition is moved up by 0.93 eV, which makes the least direct gap 2.37 eV, as in HSE06. The band gap in HSE06 is 2.31 eV, and without phonons nothing is absorbed between the two.", "The transition across r²SCAN's least direct gap, at a point near k = (0, 0.39, 0), is weak: its Kane energy 2|p|²/m is 0.17 eV, as a mean over polarisations. That is summed over the 2 transitions within about 0.03 eV of the lowest. No transition at that point up to 3.0 eV higher has a mean Kane energy of 1 eV. But absorption is strong just above that gap, so the transition across the least direct gap doesn't describe the edge.", "Some polarisation reaches 1 per μm at 2.37 eV, and at 2.50 eV all of them do, a spread of 0.13 eV. The first polarisation lies nearly perpendicular to the bc plane and the last along c, 83° apart.", "Up to 9 eV, the mean ε₂, smoothed by 0.1 eV, has peaks of 8.6 at 2.8 eV, 6.0 at 4.8 eV, 6.6 at 6.3 eV and 7.1 at 7.5 eV.", "The mean index rises by 0.6290 from 656 to 486 nm, for an Abbe number of 3.4, which doesn't count, since the crystal absorbs at or near those wavelengths.", "Sunlight (AM1.5G) offers 8.8 mA/cm² above the band gap of 2.31 eV, of which a film 500 nm thick on a mirror, with no reflection at its front, absorbs 7.9 by direct transitions. With only the radiative loss of a perfect absorber with that gap, a film's efficiency would be 14.5%.", "Spin–orbit coupling, which is left out, narrows the band gap by 0.05 eV, and may move the onsets by as much."]}, "run_times": {"this_property": ["HSE06 single point with band energies (14 atoms, 80 k-points, bands at 7 k-points): 6.6 min on 16 vCPUs (Intel Xeon).", "r²SCAN single point with independent-particle optics (14 atoms, 72 k-points, 36-point k-mesh for the optics, 148 bands, k·p interpolation between the k-points): 75 s on 4 vCPUs (Intel Xeon).", "r²SCAN single point with independent-particle optics (14 atoms, 72 k-points, 1 k-point for the optics, 64 empty bands): 39 s on 4 vCPUs (Intel Xeon).", "Together these used 1.9 vCPU-hours."]}}